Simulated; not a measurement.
{"material": "amorphous SiO₂/largely crystalline HfO₂ with an oxide layer of 50% La and 50% Pr", "family": "dipole layers between amorphous silica and largely crystalline hafnia", "design": {"dopant": "Pr", "codopant": "La", "share": 50}, "added_cations_1e14_per_cm2": {"La": 3.63, "Pr": 3.63}, "method": "Learned potentials made this structure. NEP89 quenched the two films, and PET-MAD relaxed them, and then, with every mass set to 25 u, melted the middle of the stack at 5000 K, held it at 3200 K for 4.5 ps, cooled it to 1400 K in 9 ps and then to 100 K, and relaxed it. r²SCAN in our DFT code at 500 eV (PAW, Γ point, dipole correction) then relaxed it for up to 12 steps, towards 0.12 eV/Å. Atoms tagged 0 stayed where the potentials put them, and those tagged 2 moved as one body. The undoped stacks' and crystalline oxides' values were calculated beforehand in our DFT code, with the same PAW files. A threshold shift is the vacuum step of a blank, which is the same stack with a layer of HfO₂, less this stack's. The learned potential is poor for open 4f shells, so it melted La in place of Pr, and only the DFT relaxation tells the two apart. There Pr is trivalent, with its 4f electrons held in the core, so their levels are left out of the gap.", "check_against_measurements": "This method missed its check: for six elements, differences between mean shifts were 0.32 V off, where 0.25 was allowed and predicting no change gives 0.44. That supports a large change's direction, and not its size. The other quantities are unchecked. No measured shift was compared for Pr.", "limits": "There is no silicon channel, gate metal or fixed charge, and the layer was put at the interface by hand. The potentials have no explicit long-range electrostatics. PET-MAD's energies favour large dipoles more than r²SCAN's do, so it probably exaggerates differences between layers. The slab's free faces can set its gap. The melt's height is fixed by an assumed volume for each oxide, which the added thickness mostly repeats.", "note": "This is one small glass. Its step scatters from glass to glass by 0.6 to 1.2 V, depending on the layer, so only the mean of many is a prediction. A state's shares are as our DFT code divides it among the atoms, and another division would give other shares.", "caution": "Some of these results are doubtful; see the notes after them.", "zero_of_the_shifts": "The blank only adds HfO₂ to HfO₂, which should shift nothing, yet its vacuum step lies 0.26 ± 0.05 V from that of the stack with no layer, for an unknown cause. So the zero of these shifts is unsure by about that much, and those from the blank were mostly more negative than the measured ones.", "threshold_shift_of_all_cells_V": {"mean": -0.665, "standard_error": 0.074, "cells": 126, "mean_from_the_stack_with_no_layer": -0.4}, "r2SCAN": {"vacuum_step_hafnia_less_silica_eV": -0.492, "slab_gap_eV": 4.35, "highest_filled_state_shares": {"O": 0.95, "Si": 0.0, "Hf": 0.05, "Pr": 0.01, "La": 0.0}, "lowest_empty_state_shares": {"O": 0.41, "Si": 0.05, "Hf": 0.05, "Pr": 0.04, "La": 0.46}, "threshold_shift_V": -0.506, "largest_force_left_eV_per_angstrom": 0.097, "dopants": {"La": {"effective_coordination_number": 4.77, "oxygen_bond_angstrom": 2.393, "share_of_its_oxygens_on_Si": 0.47, "share_of_its_oxygens_on_Hf": 0.63}, "Pr": {"effective_coordination_number": 5.94, "oxygen_bond_angstrom": 2.461, "share_of_its_oxygens_on_Si": 0.48, "share_of_its_oxygens_on_Hf": 0.57}}, "Si_O_Si_bridges": 38, "oxygens_on_one_Si": 20, "O_O_bonds": 0}, "structure_from_the_learned_potentials": {"cell_angstrom": [10.5, 10.5, 30.0], "elements": "O O Si Si Si Si O Si O O O Si O O O O O O O O Si Si Si Si O O O O O O O Si O O O O O O Si O Si O O O Si Si Si Si O O Si Si Si O O O Si O O O O O O Si Si Si O O O O O O Hf O O O Hf O Hf O O Hf Hf O Hf O O O O Hf O Hf Hf O O O O O O O O O O O O O O O O Hf O O Hf Hf O Hf O O O O Hf Hf Hf O Hf Hf Hf Hf O O O O O O Hf O O O O Hf Hf O O Hf Pr O O O O O O Pr O O O La La O Pr O Pr La O La", "tags": "01000011111001110101001001000010001001101101101111101111101100010011000011211122222122212221112211222121211111121222211212121221121122211211212111111111111111111111", "positions_angstrom": [[1.488, 1.186, 7.099], [3.644, 1.45, 10.024], [5.208, 3.607, 6.443], [2.001, 6.512, 8.664], [0.108, 1.765, 7.793], [2.524, 10.424, 6.873], [0.65, 3.878, 12.647], [2.398, 3.688, 18.827], [8.227, 2.738, 13.993], [6.884, 8.651, 10.83], [1.087, 5.926, 14.145], [10.142, 4.735, 8.093], [2.964, 9.984, 8.392], [1.032, 0.423, 16.208], [4.543, 9.569, 10.416], [9.449, 9.72, 14.721], [0.076, 7.246, 5.299], [8.643, 7.253, 13.034], [6.92, 10.474, 6.311], [3.034, 9.196, 16.528], [5.449, 0.636, 6.645], [6.545, 5.991, 6.584], [3.647, 6.264, 10.999], [3.738, 6.014, 6.308], [5.057, 3.62, 8.059], [6.697, 3.951, 10.108], [7.717, 6.801, 5.828], [5.443, 2.107, 5.966], [2.614, 6.814, 5.475], [1.752, 9.341, 5.941], [2.526, 7.026, 10.09], [5.653, 4.68, 9.122], [9.348, 0.839, 7.284], [1.266, 7.563, 7.667], [9.125, 7.718, 10.334], [9.539, 5.99, 7.272], [3.376, 6.123, 7.893], [8.141, 6.795, 16.026], [8.244, 4.006, 10.524], [9.103, 8.836, 6.414], [5.42, 8.763, 11.494], [0.147, 1.676, 9.419], [10.342, 3.314, 7.313], [2.089, 2.458, 17.842], [6.895, 2.919, 14.904], [9.23, 7.217, 6.228], [4.107, 2.82, 15.592], [3.996, 7.878, 16.597], [4.487, 5.18, 10.137], [9.124, 4.439, 9.27], [9.719, 1.305, 10.756], [4.172, 0.146, 9.27], [1.227, 5.387, 12.656], [7.134, 2.021, 16.253], [8.464, 5.224, 11.596], [0.31, 6.34, 11.695], [9.235, 6.725, 11.629], [7.96, 9.428, 8.508], [0.294, 1.243, 11.919], [8.928, 10.396, 10.664], [6.523, 4.466, 6.017], [3.907, 4.44, 5.88], [3.986, 0.092, 6.125], [8.228, 9.068, 10.057], [1.427, 7.761, 6.051], [8.323, 10.082, 7.082], [4.662, 7.309, 11.671], [2.767, 5.344, 12.038], [5.176, 6.732, 6.117], [1.083, 5.178, 8.704], [6.45, 5.825, 8.235], [5.37, 0.556, 8.264], [7.627, 0.841, 20.461], [2.197, 5.86, 20.973], [7.556, 4.377, 22.879], [3.344, 6.57, 15.869], [4.235, 1.707, 20.578], [10.491, 7.45, 19.479], [7.557, 8.158, 24.258], [0.561, 6.912, 22.676], [4.056, 4.383, 22.888], [5.807, 5.494, 23.162], [4.055, 8.161, 24.263], [9.587, 0.307, 21.08], [5.807, 0.25, 23.17], [0.557, 4.382, 22.888], [9.306, 1.612, 24.65], [5.483, 8.243, 20.582], [2.306, 1.617, 24.658], [4.056, 2.913, 24.282], [5.807, 1.614, 24.648], [10.226, 9.493, 19.292], [7.191, 7.52, 20.602], [2.174, 5.092, 18.066], [2.307, 9.309, 24.694], [2.306, 4.062, 24.701], [4.371, 7.358, 18.093], [10.499, 3.869, 15.792], [9.303, 4.058, 24.7], [0.559, 9.636, 22.878], [4.049, 1.664, 22.695], [8.938, 2.705, 20.325], [2.305, 6.867, 24.641], [0.142, 0.993, 18.841], [7.555, 1.66, 22.693], [9.121, 5.43, 21.049], [9.638, 8.991, 17.495], [1.069, 3.612, 19.88], [2.861, 3.76, 15.201], [7.519, 4.294, 20.201], [6.943, 4.532, 15.236], [4.044, 6.912, 22.677], [9.351, 6.926, 17.658], [0.558, 8.159, 24.262], [5.809, 9.305, 24.69], [2.307, 0.255, 23.175], [7.557, 9.632, 22.871], [2.312, 1.0, 20.923], [4.859, 3.526, 16.89], [4.055, 9.636, 22.878], [0.398, 5.616, 20.142], [0.556, 2.912, 24.282], [2.47, 0.468, 17.667], [9.308, 6.862, 24.63], [0.554, 9.016, 15.621], [9.306, 5.493, 23.162], [2.306, 5.499, 23.166], [6.023, 2.199, 17.995], [5.759, 0.362, 21.105], [5.81, 4.059, 24.7], [7.615, 1.054, 18.526], [4.386, 0.979, 18.672], [5.805, 6.865, 24.628], [0.558, 1.664, 22.695], [7.556, 2.91, 24.278], [1.816, 9.502, 18.995], [3.693, 3.461, 19.746], [9.305, 9.303, 24.688], [7.236, 3.928, 18.232], [0.417, 1.853, 20.644], [9.308, 0.249, 23.171], [6.182, 5.527, 20.983], [7.555, 6.906, 22.674], [1.775, 5.309, 15.997], [9.034, 5.074, 14.344], [5.418, 8.156, 15.815], [9.872, 5.081, 18.382], [7.574, 6.573, 18.84], [2.525, 1.522, 13.351], [6.212, 2.614, 20.152], [1.695, 9.128, 14.068], [3.402, 7.746, 20.198], [8.183, 9.19, 20.0], [8.663, 2.522, 10.978], [5.32, 2.639, 14.434], [2.352, 2.54, 11.42], [7.492, 8.68, 14.556], [3.775, 1.278, 16.028], [0.339, 1.742, 14.197], [5.585, 9.382, 12.963], [6.062, 5.795, 17.04], [3.616, 10.191, 14.213], [0.489, 6.99, 16.406], [9.465, 2.779, 17.652]]}, "structure_after_r2SCAN": {"cell_angstrom": [10.5, 10.5, 30.0], "elements": "O O Si Si Si Si O Si O O O Si O O O O O O O O Si Si Si Si O O O O O O O Si O O O O O O Si O Si O O O Si Si Si Si O O Si Si Si O O O Si O O O O O O Si Si Si O O O O O O Hf O O O Hf O Hf O O Hf Hf O Hf O O O O Hf O Hf Hf O O O O O O O O O O O O O O O O Hf O O Hf Hf O Hf O O O O Hf Hf Hf O Hf Hf Hf Hf O O O O O O Hf O O O O Hf Hf O O Hf Pr O O O O O O Pr O O O La La O Pr O Pr La O La", "tags": "01000011111001110101001001000010001001101101101111101111101100010011000011211122222122212221112211222121211111121222211212121221121122211211212111111111111111111111", "positions_angstrom": [[1.488, 1.186, 7.099], [3.639, 1.448, 10.03], [5.208, 3.607, 6.443], [2.001, 6.512, 8.664], [0.108, 1.765, 7.793], [2.524, 10.424, 6.873], [0.69, 4.011, 12.762], [2.669, 4.097, 18.849], [8.448, 3.036, 14.034], [6.923, 8.671, 10.854], [1.254, 6.147, 14.129], [10.142, 4.735, 8.093], [2.964, 9.984, 8.392], [1.249, 0.747, 16.239], [4.582, 9.566, 10.389], [9.592, 10.04, 14.764], [0.076, 7.246, 5.299], [8.756, 7.388, 13.024], [6.92, 10.474, 6.311], [3.319, 9.554, 16.622], [5.449, 0.636, 6.645], [6.545, 5.991, 6.584], [3.685, 6.309, 10.977], [3.738, 6.014, 6.308], [5.057, 3.62, 8.059], [6.702, 3.996, 10.134], [7.717, 6.801, 5.828], [5.443, 2.107, 5.966], [2.614, 6.814, 5.475], [1.752, 9.341, 5.941], [2.544, 7.053, 10.074], [5.653, 4.68, 9.122], [9.348, 0.839, 7.284], [1.266, 7.563, 7.667], [9.181, 7.786, 10.319], [9.539, 5.99, 7.272], [3.376, 6.123, 7.893], [8.364, 7.102, 16.087], [8.253, 4.076, 10.552], [9.103, 8.836, 6.414], [5.449, 8.804, 11.504], [0.137, 1.698, 9.42], [10.342, 3.314, 7.313], [2.356, 2.849, 17.893], [7.11, 3.239, 14.944], [9.23, 7.217, 6.228], [4.345, 3.162, 15.635], [4.235, 8.206, 16.659], [4.484, 5.202, 10.11], [9.122, 4.459, 9.27], [9.722, 1.365, 10.78], [4.172, 0.146, 9.27], [1.312, 5.497, 12.68], [7.365, 2.359, 16.298], [8.496, 5.322, 11.587], [0.361, 6.392, 11.695], [9.294, 6.801, 11.618], [7.96, 9.428, 8.508], [0.293, 1.347, 11.948], [8.92, 10.461, 10.668], [6.523, 4.466, 6.017], [3.907, 4.44, 5.88], [3.986, 0.092, 6.125], [8.248, 9.114, 10.064], [1.427, 7.761, 6.051], [8.323, 10.082, 7.082], [4.712, 7.336, 11.655], [2.819, 5.385, 12.017], [5.176, 6.732, 6.117], [1.083, 5.178, 8.704], [6.45, 5.825, 8.235], [5.37, 0.556, 8.264], [7.928, 1.362, 20.539], [2.487, 6.329, 21.031], [7.858, 4.905, 22.947], [3.535, 6.942, 15.899], [4.546, 2.193, 20.629], [10.81, 7.819, 19.484], [7.858, 8.686, 24.326], [0.863, 7.439, 22.744], [4.358, 4.911, 22.956], [6.108, 6.022, 23.23], [4.356, 8.689, 24.332], [9.874, 0.79, 21.146], [6.108, 0.778, 23.238], [0.858, 4.91, 22.956], [9.608, 2.14, 24.719], [5.805, 8.748, 20.619], [2.607, 2.145, 24.726], [4.358, 3.441, 24.35], [6.108, 2.142, 24.716], [10.5, 9.854, 19.372], [7.467, 7.955, 20.669], [2.37, 5.475, 18.068], [2.608, 9.837, 24.763], [2.608, 4.59, 24.769], [4.62, 7.651, 18.138], [10.7, 4.15, 15.845], [9.604, 4.585, 24.768], [0.861, 10.164, 22.946], [4.35, 2.192, 22.763], [9.247, 3.169, 20.32], [2.606, 7.395, 24.71], [0.51, 1.331, 18.898], [7.856, 2.187, 22.761], [9.421, 5.926, 21.124], [9.916, 9.334, 17.57], [1.386, 4.025, 19.954], [3.123, 4.124, 15.226], [7.861, 4.818, 20.156], [7.144, 4.853, 15.24], [4.346, 7.44, 22.746], [9.6, 7.266, 17.723], [0.86, 8.687, 24.331], [6.11, 9.833, 24.758], [2.608, 0.783, 23.244], [7.858, 10.16, 22.94], [2.624, 1.46, 21.005], [5.11, 3.883, 16.915], [4.356, 10.164, 22.946], [0.696, 6.014, 20.22], [0.858, 3.44, 24.351], [2.701, 0.847, 17.728], [9.609, 7.39, 24.698], [0.691, 9.345, 15.688], [9.608, 6.021, 23.23], [2.608, 6.027, 23.235], [6.3, 2.598, 18.046], [6.064, 0.876, 21.172], [6.111, 4.587, 24.769], [7.895, 1.45, 18.599], [4.643, 1.408, 18.748], [6.106, 7.393, 24.697], [0.86, 2.192, 22.764], [7.858, 3.438, 24.347], [2.156, 9.86, 19.112], [3.999, 3.921, 19.733], [9.607, 9.83, 24.756], [7.502, 4.321, 18.203], [0.75, 2.257, 20.696], [9.609, 0.777, 23.239], [6.512, 5.986, 21.045], [7.856, 7.434, 22.742], [2.013, 5.645, 15.992], [9.251, 5.336, 14.411], [5.665, 8.443, 15.868], [10.074, 5.432, 18.506], [7.83, 6.899, 18.92], [2.583, 1.748, 13.351], [6.523, 3.104, 20.181], [1.86, 9.376, 14.165], [3.694, 8.181, 20.22], [8.541, 9.579, 20.086], [8.672, 2.588, 11.0], [5.545, 2.933, 14.471], [2.342, 2.617, 11.385], [7.629, 8.88, 14.537], [3.975, 1.632, 16.07], [0.366, 1.968, 14.234], [5.612, 9.467, 12.955], [6.321, 6.122, 17.073], [3.742, 10.489, 14.275], [0.662, 7.291, 16.396], [9.746, 3.126, 17.724]]}, "notes_on_the_results": {"known_limit": "Where our DFT code holds a lanthanide's 4f shell in the core, it uses pslibrary's PAW files with an added f projector. That projector was set by agreement with VASP, so a repeat in VASP isn't wholly independent. "}, "run_times": ["melt and quench of 2 cells with the learned potential PET-MAD, 64 runs (164 atoms): 2,612 to 6,873 s each on 4 vCPUs (AMD EPYC, Intel Xeon).", "r²SCAN relaxation in our DFT code, 126 runs (164 atoms): 172 to 1,145 s each on 16 vCPUs (AMD EPYC, Intel Xeon).", "HSE06 single point in our DFT code, 4 runs (164 atoms): 485 to 807 s each on 16 vCPUs (AMD EPYC, Intel Xeon)."]}